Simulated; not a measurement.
{"material": "amorphous SiO₂/largely crystalline HfO₂ with an oxide layer of 50% Li and 50% Ti", "family": "dipole layers between amorphous silica and largely crystalline hafnia", "design": {"dopant": "Li", "codopant": "Ti", "share": 50}, "added_cations_1e14_per_cm2": {"Li": 3.63, "Ti": 3.63}, "method": "Learned potentials made this structure. NEP89 quenched the two films, and PET-MAD relaxed them, and then, with every mass set to 25 u, melted the middle of the stack at 5000 K, held it at 3200 K for 4.5 ps, cooled it to 1400 K in 9 ps and then to 100 K, and relaxed it. r²SCAN at 500 eV (PAW, Γ point, dipole correction) then relaxed it for up to 12 steps, towards 0.12 eV/Å. Atoms tagged 0 stayed where the potentials put them, and those tagged 2 moved as one body. The undoped stacks' and crystalline oxides' values were calculated beforehand in the DFT code, with the same PAW files. A threshold shift is the vacuum step of a blank, which is the same stack with a layer of HfO₂, less this stack's.", "check_against_measurements": "This method missed its check: for six elements, differences between mean shifts were 0.32 V off, where 0.25 was allowed and predicting no change gives 0.44. That supports a large change's direction, and not its size. The other quantities are unchecked. No measured shift was compared for Li. Measured with Ti alone, in other stacks: about +0.25 V for 1 nm of its oxide (Maeng et al., Applied Physics Letters 96, 082905, 2010).", "limits": "There is no silicon channel, gate metal or fixed charge, and the layer was put at the interface by hand. The potentials have no explicit long-range electrostatics. PET-MAD's energies favour large dipoles more than r²SCAN's do, so it probably exaggerates differences between layers. The slab's free faces can set its gap. The melt's height is fixed by an assumed volume for each oxide, which the added thickness mostly repeats.", "note": "This is one small glass. Its step scatters from glass to glass by 0.6 to 1.2 V, depending on the layer, so only the mean of many is a prediction. A state's shares are as the DFT code divides it among the atoms, and another division would give other shares.", "zero_of_the_shifts": "The blank only adds HfO₂ to HfO₂, which should shift nothing, yet its vacuum step lies 0.26 ± 0.05 V from that of the stack with no layer, for an unknown cause. So the zero of these shifts is unsure by about that much, and those from the blank were mostly more negative than the measured ones.", "threshold_shift_of_all_cells_V": {"mean": -0.652, "standard_error": 0.075, "cells": 128, "mean_from_the_stack_with_no_layer": -0.387}, "r2SCAN": {"vacuum_step_hafnia_less_silica_eV": -0.78, "slab_gap_eV": 3.018, "highest_filled_state_shares": {"Si": 0.0, "O": 0.95, "Hf": 0.05, "Li": 0.0, "Ti": 0.0}, "lowest_empty_state_shares": {"Si": 0.01, "O": 0.21, "Hf": 0.01, "Li": 0.0, "Ti": 0.77}, "threshold_shift_V": -0.615, "largest_force_left_eV_per_angstrom": 0.07, "dopants": {"Li": {"effective_coordination_number": 2.85, "oxygen_bond_angstrom": 1.904, "share_of_its_oxygens_on_Si": 0.55, "share_of_its_oxygens_on_Hf": 0.55}, "Ti": {"effective_coordination_number": 4.14, "oxygen_bond_angstrom": 1.861, "share_of_its_oxygens_on_Si": 0.13, "share_of_its_oxygens_on_Hf": 0.67}}, "Si_O_Si_bridges": 45, "oxygens_on_one_Si": 6, "O_O_bonds": 0}, "structure_from_the_learned_potentials": {"cell_angstrom": [10.5, 10.5, 28.0], "elements": "Si O O Si O O O O O O O O O O Si O O O O Si O Si O Si O O O Si O O Si O Si Si O O O O O Si O O Si Si Si Si Si O O O O O O Si Si O O O Si Si Si Si O O O O O O Si Si O O O O Hf O O Hf Hf O O Hf O O O O O Hf Hf O O Hf Hf O O Hf O O O O O Hf O O O Hf Hf Hf O O Hf O O O Hf O O O O O O O O Hf O Hf Hf Hf Hf O O O O O O O O Hf Hf Hf Hf O O O Li O O O Li Ti Li Ti O Ti Li O O O O Ti O O", "tags": "100111110011010010000000101011011001100100010100000110010011110011111001221221222221111112221121211121212221121212221122112211212111221212221111111111111111111111", "positions_angstrom": [[5.432, 5.422, 9.866], [6.033, 1.217, 6.247], [3.886, 8.082, 8.563], [3.072, 4.508, 11.702], [1.259, 1.114, 11.73], [10.314, 6.716, 11.572], [10.192, 0.656, 9.624], [7.424, 2.191, 11.019], [4.447, 2.524, 7.973], [1.002, 2.716, 5.21], [3.178, 2.983, 12.281], [9.19, 0.756, 12.16], [8.086, 0.843, 7.932], [1.685, 7.804, 9.882], [3.244, 1.565, 8.503], [6.092, 9.52, 7.779], [1.438, 4.656, 11.681], [9.304, 9.105, 7.981], [6.905, 5.936, 5.975], [1.547, 9.244, 5.814], [5.449, 5.414, 8.226], [9.769, 4.477, 8.442], [0.288, 3.91, 7.342], [2.596, 6.413, 5.937], [6.494, 0.147, 12.323], [10.462, 9.365, 5.534], [7.929, 10.111, 10.195], [6.982, 0.121, 6.949], [5.58, 6.783, 10.657], [3.959, 4.757, 10.381], [2.14, 1.703, 5.825], [9.161, 4.3, 11.517], [3.469, 5.542, 14.538], [4.805, 9.402, 8.75], [7.857, 9.764, 5.88], [8.836, 3.363, 9.151], [1.74, 8.016, 12.731], [8.753, 5.523, 7.752], [1.642, 5.239, 5.339], [2.788, 1.572, 11.569], [5.622, 3.816, 6.074], [9.032, 7.354, 5.918], [8.516, 5.862, 6.188], [7.737, 0.671, 11.436], [4.952, 2.414, 6.422], [10.46, 0.35, 11.22], [9.152, 8.893, 6.346], [4.192, 6.049, 5.917], [2.104, 0.169, 5.273], [2.278, 7.878, 5.232], [9.487, 4.816, 5.327], [2.9, 1.926, 10.002], [0.02, 9.258, 11.279], [5.515, 5.344, 6.59], [2.284, 7.912, 8.314], [5.199, 9.585, 10.303], [2.138, 6.531, 7.492], [2.01, 1.713, 7.461], [8.934, 10.394, 8.922], [0.895, 7.927, 11.349], [10.495, 5.175, 11.134], [8.011, 3.605, 10.527], [3.814, 0.082, 8.341], [1.738, 9.137, 7.417], [0.173, 5.199, 9.54], [7.301, 7.941, 13.694], [6.706, 4.503, 10.335], [3.834, 0.464, 12.051], [5.078, 9.964, 11.862], [0.465, 4.179, 5.752], [3.65, 2.209, 5.475], [4.714, 6.439, 15.078], [7.379, 10.054, 22.724], [2.131, 3.043, 22.741], [4.646, 3.12, 16.554], [2.131, 10.048, 22.729], [4.574, 6.54, 22.79], [2.592, 8.244, 18.689], [6.003, 3.044, 21.25], [9.818, 3.047, 22.787], [7.378, 3.051, 22.717], [0.758, 10.049, 21.257], [9.82, 6.55, 22.781], [3.548, 1.146, 16.588], [1.067, 4.647, 17.127], [0.904, 10.013, 19.039], [3.427, 10.142, 18.746], [5.537, 8.309, 14.699], [7.512, 4.661, 18.72], [2.131, 6.55, 22.74], [4.574, 3.038, 22.785], [0.76, 3.05, 21.266], [2.457, 4.769, 18.649], [0.495, 9.732, 15.377], [10.143, 4.798, 20.972], [5.002, 10.289, 17.406], [2.167, 8.296, 20.778], [4.42, 8.323, 17.199], [9.007, 5.138, 17.369], [3.612, 6.554, 18.906], [7.415, 8.298, 20.772], [0.002, 6.565, 17.235], [10.142, 8.3, 20.966], [1.036, 6.492, 19.074], [2.17, 4.801, 20.784], [8.673, 8.299, 22.354], [3.423, 1.291, 22.363], [7.394, 1.384, 18.688], [3.915, 4.934, 17.186], [7.417, 4.806, 20.768], [2.274, 1.35, 18.624], [4.574, 10.041, 22.788], [8.795, 2.981, 18.764], [9.82, 10.049, 22.78], [8.67, 1.298, 22.351], [7.414, 1.299, 20.766], [1.483, 8.091, 17.027], [6.339, 6.31, 19.005], [10.142, 1.302, 20.967], [4.887, 1.292, 20.966], [5.839, 10.014, 15.543], [6.377, 4.517, 16.929], [4.892, 4.795, 20.975], [3.423, 8.29, 22.363], [6.283, 3.12, 19.198], [5.186, 6.472, 17.395], [8.67, 4.798, 22.355], [10.262, 9.754, 17.373], [6.004, 10.044, 21.255], [1.012, 3.014, 19.129], [2.953, 9.203, 14.906], [2.131, 6.366, 14.918], [2.167, 1.303, 20.778], [4.89, 8.292, 20.972], [10.038, 7.148, 15.241], [7.38, 6.55, 22.734], [8.92, 2.86, 15.807], [0.761, 6.549, 21.263], [6.009, 6.545, 21.26], [3.426, 4.792, 22.368], [10.203, 3.12, 17.371], [6.203, 10.237, 19.022], [4.886, 8.645, 12.764], [3.505, 2.92, 18.429], [2.236, 3.119, 13.989], [7.909, 5.295, 14.369], [6.131, 2.904, 14.943], [0.957, 1.366, 17.004], [6.854, 7.44, 11.817], [2.064, 0.393, 15.474], [6.808, 1.119, 15.374], [1.523, 8.131, 14.671], [1.973, 1.41, 14.183], [7.494, 3.915, 15.472], [4.139, 7.195, 11.777], [3.602, 5.542, 12.855], [9.365, 8.08, 17.772], [8.803, 0.529, 17.584], [6.054, 1.605, 17.164], [8.195, 6.973, 14.946], [6.835, 7.318, 16.148], [3.513, 3.974, 14.957]]}, "structure_after_r2SCAN": {"cell_angstrom": [10.5, 10.5, 28.0], "elements": "Si O O Si O O O O O O O O O O Si O O O O Si O Si O Si O O O Si O O Si O Si Si O O O O O Si O O Si Si Si Si Si O O O O O O Si Si O O O Si Si Si Si O O O O O O Si Si O O O O Hf O O Hf Hf O O Hf O O O O O Hf Hf O O Hf Hf O O Hf O O O O O Hf O O O Hf Hf Hf O O Hf O O O Hf O O O O O O O O Hf O Hf Hf Hf Hf O O O O O O O O Hf Hf Hf Hf O O O Li O O O Li Ti Li Ti O Ti Li O O O O Ti O O", "tags": "100111110011010010000000101011011001100100010100000110010011110011111001221221222221111112221121211121212221121212221122112211212111221212221111111111111111111111", "positions_angstrom": [[5.465, 5.385, 9.854], [6.033, 1.217, 6.247], [3.886, 8.082, 8.563], [3.186, 4.402, 11.64], [1.232, 1.16, 11.781], [10.46, 6.674, 11.635], [10.217, 0.545, 9.686], [7.502, 2.2, 11.01], [4.447, 2.524, 7.973], [1.002, 2.716, 5.21], [3.288, 2.892, 12.241], [9.185, 0.68, 12.2], [8.086, 0.843, 7.932], [1.658, 7.814, 9.839], [3.244, 1.565, 8.503], [6.092, 9.52, 7.779], [1.564, 4.612, 11.595], [9.304, 9.105, 7.981], [6.905, 5.936, 5.975], [1.547, 9.244, 5.814], [5.449, 5.414, 8.226], [9.769, 4.477, 8.442], [0.288, 3.91, 7.342], [2.596, 6.413, 5.937], [6.476, 0.227, 12.292], [10.462, 9.365, 5.534], [7.936, 10.099, 10.202], [6.982, 0.121, 6.949], [5.532, 6.756, 10.623], [4.042, 4.621, 10.3], [2.14, 1.703, 5.825], [9.269, 4.261, 11.491], [3.932, 5.342, 14.442], [4.805, 9.402, 8.75], [7.857, 9.764, 5.88], [8.87, 3.337, 9.131], [2.118, 7.834, 12.584], [8.753, 5.523, 7.752], [1.642, 5.239, 5.339], [2.797, 1.482, 11.592], [5.622, 3.816, 6.074], [9.032, 7.354, 5.918], [8.516, 5.862, 6.188], [7.755, 0.676, 11.432], [4.952, 2.414, 6.422], [10.489, 0.295, 11.296], [9.152, 8.893, 6.346], [4.192, 6.049, 5.917], [2.104, 0.169, 5.273], [2.278, 7.878, 5.232], [9.487, 4.816, 5.327], [2.862, 1.852, 10.01], [0.191, 9.224, 11.496], [5.515, 5.344, 6.59], [2.284, 7.912, 8.314], [5.282, 9.551, 10.27], [2.138, 6.531, 7.492], [2.01, 1.713, 7.461], [8.933, 10.384, 8.93], [1.044, 7.876, 11.368], [10.601, 5.146, 11.123], [8.082, 3.613, 10.522], [3.814, 0.082, 8.341], [1.738, 9.137, 7.417], [0.175, 5.227, 9.523], [7.676, 7.755, 13.413], [6.797, 4.538, 10.321], [3.798, 0.279, 11.957], [5.142, 9.906, 11.83], [0.465, 4.179, 5.752], [3.65, 2.209, 5.475], [5.241, 6.195, 14.862], [8.089, 9.816, 22.491], [2.841, 2.805, 22.508], [5.304, 2.887, 16.327], [2.841, 9.809, 22.496], [5.284, 6.302, 22.557], [3.233, 8.024, 18.464], [6.713, 2.805, 21.017], [10.528, 2.808, 22.554], [8.088, 2.812, 22.484], [1.468, 9.81, 21.024], [10.53, 6.312, 22.548], [4.195, 0.934, 16.335], [1.781, 4.386, 16.893], [1.578, 9.787, 18.835], [4.094, 9.898, 18.486], [5.989, 8.127, 14.555], [8.205, 4.424, 18.499], [2.841, 6.312, 22.507], [5.284, 2.8, 22.552], [1.47, 2.811, 21.033], [3.151, 4.542, 18.423], [1.061, 9.556, 15.2], [10.853, 4.559, 20.739], [5.673, 10.08, 17.168], [2.877, 8.057, 20.545], [5.13, 8.112, 16.832], [9.767, 4.897, 17.25], [4.31, 6.382, 18.641], [8.125, 8.059, 20.54], [0.698, 6.323, 16.951], [10.852, 8.061, 20.733], [1.752, 6.265, 18.808], [2.88, 4.562, 20.552], [9.383, 8.06, 22.122], [4.133, 1.052, 22.13], [8.055, 1.151, 18.456], [4.646, 4.686, 17.021], [8.127, 4.567, 20.535], [2.943, 1.119, 18.413], [5.284, 9.802, 22.555], [9.472, 2.721, 18.559], [10.53, 9.81, 22.547], [9.38, 1.06, 22.118], [8.124, 1.06, 20.533], [2.104, 7.946, 16.8], [7.036, 6.075, 18.771], [10.852, 1.063, 20.734], [5.597, 1.053, 20.733], [6.481, 9.829, 15.3], [7.099, 4.299, 16.684], [5.602, 4.556, 20.742], [4.133, 8.052, 22.13], [6.964, 2.895, 18.958], [5.88, 6.252, 17.173], [9.38, 4.559, 22.122], [10.885, 9.491, 17.212], [6.714, 9.806, 21.022], [1.704, 2.795, 18.908], [3.494, 9.029, 14.718], [2.619, 6.185, 14.918], [2.877, 1.064, 20.545], [5.6, 8.053, 20.739], [10.571, 7.032, 15.022], [8.09, 6.311, 22.501], [9.583, 2.697, 15.594], [1.471, 6.31, 21.03], [6.719, 6.306, 21.027], [4.136, 4.553, 22.135], [10.864, 2.913, 17.176], [6.868, 10.004, 18.782], [5.179, 8.548, 12.688], [4.184, 2.668, 18.21], [2.613, 2.984, 14.058], [8.536, 5.122, 14.152], [6.741, 2.696, 14.692], [1.602, 1.134, 16.818], [6.867, 7.497, 11.636], [2.648, 0.218, 15.301], [7.411, 0.911, 15.096], [2.024, 7.978, 14.554], [2.443, 1.24, 14.018], [8.128, 3.698, 15.201], [4.143, 7.169, 11.835], [3.822, 5.384, 12.774], [10.068, 7.79, 17.619], [9.428, 0.266, 17.344], [6.72, 1.385, 16.926], [8.727, 6.846, 14.605], [7.459, 7.103, 15.885], [4.044, 3.767, 14.832]]}, "run_times": ["melt and quench of 2 cells with the learned potential PET-MAD, 64 runs (162 atoms): 2,114 to 5,623 s each on 4 vCPUs (AMD EPYC, Intel Xeon).", "r²SCAN relaxation, 128 runs (162 atoms): 72 to 1,006 s each on 16 vCPUs (AMD EPYC, Intel Xeon).", "HSE06 single point, 4 runs (162 atoms): 407 to 1,090 s each on 16 vCPUs (AMD EPYC, Intel Xeon)."]}